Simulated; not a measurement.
{"formula": "PbHgBr4", "space_group": "C2/m", "property": "spin–orbit splittings at the band edges", "method": {"name": "r²SCAN with spin–orbit coupling", "program": "dft", "known_error": "In our tests on 11 semiconductors with no atom heavier than tellurium, r²SCAN's split-off energies were typically 5% under the measured ones (in Carrier and Wei, arXiv:cond-mat/0403409), while its gaps are usually too narrow, and its spin splittings have had only one test against measurement (Sakano et al., arXiv:1205.3005)."}, "notes": ["The bands, and so the gap, were made self-consistent with spin–orbit coupling, with no atom moved.", "The crystal has an inversion, which with time reversal keeps every level twofold, so no band's spins are split.", "Coordinates of k are in the reciprocal axes of the conventional cell."], "caution": "The crystal's structure or ground state is in some doubt; see the notes after the results.", "structure": {"cell": {"a": 14.442, "b": 4.208, "c": 7.342, "beta": 119.67}, "sites": [["Pb", "2a", 0, 0, 0], ["Hg", "2d", 0, 0.5, 0.5], ["Br", "4i", 0.1288, 0, 0.7763], ["Br", "4i", 0.3691, 0, 0.6801]], "relaxed_in": "r²SCAN+rVV10", "starting_structure": "a calculated one, made by putting other elements into a structure from the Materials Project or the Crystallography Open Database and relaxing it with the learned potential PET-OMat"}, "values": {"r²SCAN_gap_without_the_coupling_eV": 1.96, "r²SCAN_gap_with_the_coupling_eV": 1.93, "valence_top_at": "zone-boundary point k = (0, 0, 0.5)", "conduction_bottom_at": "Γ", "valence_spin_splitting_meV": 0, "valence_spin_splitting_coefficient_α_eV_Å": 0, "conduction_spin_splitting_meV": 0, "conduction_spin_splitting_coefficient_α_eV_Å": 0}, "ground_state": {"method": "r²SCAN+rVV10", "program": "dft", "energy_above_hull_meV_per_atom": 46, "magnetic_order": "none"}, "notes_on_the_results": {"notes": ["Without the coupling, neither edge is a threefold level that lies clear of the other bands, so no split-off energy is given.", "The remaining notes are on the crystal's structure and ground state.", "Spin–orbit coupling narrows the gap in r²SCAN+rVV10 little, if at all. In our tests on such compounds of Pb, Bi or Po, that gap was typically 20 to 30% narrower than HSE06's, which may itself be too wide."]}, "run_times": {"this_property": ["r²SCAN single point, 2 runs (6 atoms): 5 s (48 k-points) and 10 s (200 k-points) on 4 vCPUs (Intel Xeon).", "r²SCAN single point with band energies, 3 runs (6 atoms, 48 k-points): from 9 s (bands at 10 k-points) to 21 s (bands at 106 k-points) on 4 vCPUs (Intel Xeon), summing to 41 s.", "r²SCAN+SOC single point with band energies (6 atoms, 48 k-points, with a search for the band edges over many further k-points): 13 s on 16 vCPUs (Intel Xeon).", "Together these used 7.2 vCPU-minutes."]}}